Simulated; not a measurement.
{"formula": "Li2CdUS4", "space_group": "P2/m", "property": "Bader charges", "method": {"name": "r²SCAN, with Bader's analysis of the density", "program": "our DFT code", "known_error": "In our tests on over 100 crystals, our DFT code's and VASP's mean charges of an element differed by 0.01 e in the median, and by about 0.3 e at most, in perchlorates, where our DFT code's match a calculation with all the electrons."}, "notes": ["Sites are numbered by element in the order of the structure's list, and are given only where an element's atoms differ by 0.05 e or more.", "A Bader charge is not an oxidation state: in a salt it's usually smaller, and in an alloy it also counts how the atoms share the space.", "Our own script averages the atoms' charges, and gives any maximum of the density on a bond between two like atoms of a non-metal or metalloid to those atoms.", "The values leave out spin–orbit coupling.", "The remaining notes are on the crystal's structure and ground state.", "A partly filled 5f shell has several states in r²SCAN, and a calculation can end in one that is up to 0.1 eV per atom above the lowest, with another gap and another ranking of the magnetic orders.", "The ground state's moments on uranium are the spins alone, without the orbital moments that spin–orbit coupling brings. The real moments on uranium, and their order, may be quite different, or they may vanish.", "r²SCAN puts the filled 5f levels of uranium too high and the empty ones too low, so the real gap may be much wider than r²SCAN's.", "r²SCAN can choose the wrong magnetic order, or give one to a crystal that really has none."], "caution": "The crystal's structure or ground state is in some doubt; see the notes after the results.", "structure": {"cell": {"a": 6.556, "b": 3.935, "c": 6.587, "beta": 109.37}, "sites": [["Li", "1a", 0, 0, 0], ["Li", "1e", 0.5, 0.5, 0], ["Cd", "1f", 0, 0.5, 0.5], ["U", "1g", 0.5, 0, 0.5], ["S", "2m", 0.249, 0, 0.7461], ["S", "2n", 0.2562, 0.5, 0.2427]], "relaxed_in": "r²SCAN", "starting_structure": "a calculated one from the Alexandria database"}, "values": {"mean_charges_e": {"Li": 0.91, "Cd": 1.0, "U": 2.11, "S": -1.23}, "charges_of_unlike_sites_e": {"S1": -1.2, "S2": -1.27}, "mean_basin_volumes_Å3": {"Li": 3.9, "Cd": 16.5, "U": 19.1, "S": 29.2}}, "ground_state": {"method": "r²SCAN", "program": "our DFT code", "energy_above_hull_meV_per_atom": 31, "magnetic_order": "ferromagnetic", "kind_of_order_is_decided_in_this_method": false}, "notes_on_the_results": {"notes": ["The remaining notes are on the crystal's structure and ground state.", "The magnetic order is undecided, since the lowest states are too close to rank with confidence.", "The gap depends on the order: in r²SCAN and on the same k-points, another state, with opposed spins and no net moment, has a gap that is 0.12 eV wider.", "The magnetic order is in doubt, since the runs that ranked the orders may have filled the orbitals differently."]}, "run_times": {"this_property": ["Our DFT code, r²SCAN single point with Bader charges (8 atoms, 240 k-points, spin-polarised): 2.0 min on 16 vCPUs (Intel Xeon)."]}}